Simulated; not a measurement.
{"formula": "La2Au3Ga5", "space_group": "Ibam", "property": "Mössbauer parameters", "of": {"nucleus": "197Au"}, "method": {"name": "r²SCAN", "program": "dft", "known_error": "Those of linear gold(I) were 11 to 38% too small, and those of square-planar gold(III) up to 1.9 mm/s off, most of all where the measured one is near zero."}, "notes": ["Spin–orbit coupling is left out, which can move the gradients at and beside Au. In our tests it moved some heavy elements' by next to nothing, and Bi's in Bi₂Se₃ by over half.", "The line was fitted to shifts from −1.47 to +2.45 mm/s, so one outside that range may be further off."], "structure": {"cell": {"a": 10.588, "b": 12.426, "c": 6.254}, "sites": [["La", "8j", 0.2386, 0.3732, 0], ["Au", "4a", 0, 0, 0.25], ["Au", "8j", 0.1198, 0.6321, 0], ["Ga", "4b", 0.5, 0, 0.25], ["Ga", "8g", 0, 0.2352, 0.25], ["Ga", "8j", 0.1425, 0.118, 0]], "relaxed_in": "r²SCAN", "starting_structure": "a calculated one from the Alexandria database"}, "values": {"sites": {"Au1": {"isomer_shift_mm_per_s": null, "quadrupole_splitting_mm_per_s": -1.07, "Vzz_1e21_V_per_m2": -10.1, "asymmetry": 0.1, "Vzz_axis": "along a"}, "Au2": {"isomer_shift_mm_per_s": null, "quadrupole_splitting_mm_per_s": -0.28, "Vzz_1e21_V_per_m2": -2.59, "asymmetry": 0.16, "Vzz_axis": "at 61° to its shortest bond (to Ga)"}}}, "ground_state": {"method": "r²SCAN", "program": "dft", "energy_above_hull_meV_per_atom": 0, "magnetic_order": "none"}, "notes_on_the_results": {"notes": ["The parameters are for atoms at rest. Velocities are for the γ ray of 77.3 keV. The splitting has the sign of eQVzz, for the ground level's tabulated quadrupole moment Q of +547 mb (Stone, IAEA, INDC(NDS)-0833, 2021). A site's number counts its element's sites in the structure's order.", "At Au1 the isomer shift comes out as +2.52 mm/s.", "At Au2 the isomer shift comes out as +4.27 mm/s.", "By Löwdin's projections in the DFT code, Au1's d orbitals hold 9.57 electrons, and dxy + dx²−y² − (dxz + dyz)/2 − dz² is +0.02, with z along the axis of Vzz; Au2's d orbitals hold 9.51 electrons, and dxy + dx²−y² − (dxz + dyz)/2 − dz² is +0.01, with z along the axis of Vzz. These counts move charge from anions to cations, so they compare only between sites with like neighbours, and to about 0.03 electron. A positive imbalance makes Vzz more positive, but uneven p orbitals, which aren't counted, often outweigh it.", "The isomer shift is against a source in Pt, from the density at the nucleus by a straight line that is fitted to the measured shifts of 12 sites. It misses those by nearly a fifth of their range, so the shift isn't given as a value."]}, "run_times": {"this_property": ["r²SCAN single point with electric field gradients (20 atoms, 540 k-points): 1.7 min on 16 vCPUs (Intel Xeon).", "r²SCAN single point with electric field gradients on a coarser k-mesh as a check (20 atoms, 256 k-points): 39 s on 4 vCPUs (AMD EPYC).", "r²SCAN single point (20 atoms, 256 k-points): 28 s on 16 vCPUs (AMD EPYC).", "Together these used 37 vCPU-minutes."]}}